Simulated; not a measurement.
{"formula": "SrPt3Si2", "space_group": "P6_3/mmc", "property": "electric field gradients and quadrupole couplings", "method": {"name": "r²SCAN", "program": "our DFT code", "known_error": "In our tests on 74 crystals, 83 quadrupole couplings of various elements lay typically 10% from the measured ones, and within 25% four times in five, though small ones can be far off."}, "notes": ["The gradients are for atoms at rest. Vzz is the tensor's principal value of largest size. A coupling is the size of eQVzz/h, for the isotope's tabulated quadrupole moment Q (Stone, IAEA, INDC(NDS)-0833, 2021). A site's number counts its element's sites in the structure's order. The gradients are calculated with harder PAW data than usual, which can change the gradients at elements other than Pt by about a tenth.", "Spin–orbit coupling is left out, which can move the gradients at and beside Pt. In our tests it moved some heavy elements' by next to nothing, and Bi's in Bi₂Se₃ by over half."], "caution": "Some of these results are doubtful; see the notes after them.", "structure": {"cell": {"a": 4.19, "c": 14.657}, "sites": [["Sr", "2b", 0, 0, 0.25], ["Pt", "2a", 0, 0, 0], ["Pt", "4f", "1/3", "2/3", 0.0929], ["Si", "4f", "1/3", "2/3", 0.5862]], "relaxed_in": "r²SCAN", "starting_structure": "a calculated one from the Alexandria database"}, "values": {"sites": {"Sr": {"Vzz_1e21_V_per_m2": -3.0, "asymmetry": 0.0, "isotope": "87Sr", "quadrupole_coupling_size_MHz": 22.1, "highest_NQR_line_MHz": 3.69}, "Si": {"Vzz_1e21_V_per_m2": 3.22, "asymmetry": 0.0}}}, "ground_state": {"method": "r²SCAN", "program": "our DFT code", "energy_above_hull_meV_per_atom": 77, "magnetic_order": "none"}, "notes_on_the_results": {"notes": ["At Pt1, a coarser mesh of k-points changes the gradient by 7%.", "At Pt2, a coarser mesh of k-points changes the gradient by 21%.", "By Löwdin's projections, Pt1's d orbitals hold 9.02 electrons, and dxy + dx²−y² − (dxz + dyz)/2 − dz² is −0.07, with z along the axis of Vzz; Pt2's d orbitals hold 8.96 electrons, and dxy + dx²−y² − (dxz + dyz)/2 − dz² is −0.12, with z along the axis of Vzz. These counts move charge from anions to cations, so they compare only between sites with like neighbours, and to about 0.03 electron. A positive imbalance makes Vzz more positive, but uneven p orbitals, which aren't counted, often outweigh it.", "The gradient at Pt1 and Pt2 is what is left of large parts that cancel. In our repeats of gradients over 0.3 × 10²¹ V/m² that passed our other checks, our DFT code's and VASP's sizes differed by over a quarter at 3 of 36 sites of Pd and 12 of 55 of Pt.", "At Sr and Si, a coarser mesh of k-points may change the gradient by up to a quarter, or by 0.04 × 10²¹ V/m² where it is small.", "The remaining notes are on the crystal's structure and ground state.", "Another structure of this formula, one from Alexandria in space group P6/mmm, lies 10 meV per atom below the crystal."]}, "run_times": {"this_property": ["Our DFT code, r²SCAN single point with electric field gradients (12 atoms, 1,125 k-points, 800 eV cutoff): 10 s on 16 vCPUs (AMD EPYC).", "Our DFT code, r²SCAN single point with electric field gradients (12 atoms, 576 k-points, 800 eV cutoff): 1.7 min on 4 vCPUs (Intel Xeon).", "Our DFT code, r²SCAN single point (12 atoms, 576 k-points): 31 s on 4 vCPUs (Intel Xeon).", "Together these used 12 vCPU-minutes."]}}